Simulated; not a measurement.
{"formula": "PbC4NH5S2", "space_group": "P-1", "property": "Bader charges", "method": {"name": "r²SCAN, with Bader's analysis of the density", "program": "our DFT code", "known_error": "In our tests on over 100 crystals, our DFT code's and VASP's mean charges of an element differed by 0.01 e in the median, and by about 0.3 e at most, in perchlorates, where our DFT code's match a calculation with all the electrons."}, "notes": ["Sites are numbered by element in the order of the structure's list, and are given only where an element's atoms differ by 0.05 e or more.", "A Bader charge is not an oxidation state: in a salt it's usually smaller, and in an alloy it also counts how the atoms share the space.", "Our own script averages the atoms' charges, and gives any maximum of the density on a bond between two like atoms of a non-metal or metalloid to those atoms.", "The values leave out spin–orbit coupling.", "The remaining notes are on the crystal's structure and ground state.", "The gap in r²SCAN is typically 20 to 30% too narrow, by our tests.", "With spin–orbit coupling a gap in r²SCAN is usually too narrow, so it needn't be nearer the real one than the gap without."], "caution": "The crystal's structure or ground state is in some doubt; see the notes after the results.", "structure": {"cell": {"a": 7.124, "b": 7.154, "c": 8.421, "alpha": 85.14, "beta": 65.92, "gamma": 61.74}, "sites": [["N", "2i", 0.1022, -0.1463, 0.2782], ["H", "2i", -0.0009, -0.0292, 0.2272], ["H", "2i", 0.0979, 0.7627, 0.5215], ["H", "2i", 0.1808, 0.0696, 0.4775], ["H", "2i", 0.2617, 0.8484, 0.2251], ["H", "2i", 0.4815, 0.1805, 0.4403], ["Pb", "2i", 0.1791, 0.4907, 0.1357], ["C", "2i", 0.0004, 0.0974, 0.5303], ["C", "2i", 0.4073, 0.4009, 0.6423], ["C", "2i", 0.4182, 0.5849, 0.6752], ["C", "2i", 0.4871, 0.3228, 0.4675], ["S", "2i", 0.3089, 0.2586, 0.8086], ["S", "2i", 0.313, 0.7141, 0.8857]], "relaxed_in": "r²SCAN", "starting_structure": "a measured one from the Crystallography Open Database"}, "values": {"mean_charges_e": {"N": -1.14, "H": 0.18, "Pb": 1.06, "C": 0.0, "S": -0.41}, "charges_of_unlike_sites_e": {"H1": 0.4, "H2": 0.02, "H3": 0.02, "H4": 0.39, "H5": 0.06, "C1": 0.35, "C2": -0.16, "C3": -0.17, "C4": -0.03}, "mean_basin_volumes_Å3": {"N": 13.7, "H": 5.7, "Pb": 30.6, "C": 9.5, "S": 28.9}}, "ground_state": {"method": "r²SCAN", "program": "our DFT code", "energy_above_hull_meV_per_atom": 148, "magnetic_order": "none"}, "notes_on_the_results": {"notes": ["The remaining notes are on the crystal's structure and ground state.", "The crystal's relaxation moved far from the starting structure.", "Its cell's c ends 7% longer than in the measured structure from which it began, which is beyond the usual error."]}, "run_times": {"this_property": ["Our DFT code, r²SCAN single point with Bader charges (26 atoms, 120 k-points): 14 s on 16 vCPUs (AMD EPYC)."]}}